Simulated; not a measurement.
{"formula": "Ca2IrZn", "space_group": "Amm2", "property": "optical response and colour of a metal", "method": {"name": "r²SCAN", "program": "dft", "known_error": "In our tests on 21 metals, its reflectance near 633 nm missed the measured one by 4 percentage points in the median, but by 19 to 28 in copper, TiN and AuAl₂, and in an earlier test by 38 in VN."}, "notes": ["The spectrum is that of independent particles, without local fields or spin–orbit coupling. The free electrons' damping isn't calculated, but taken as 0.1 eV. The transitions between bands are smeared by 0.1 eV, and their lifetimes, which would smooth peaks and dips, are left out.", "A reflectance is a flat surface's at normal incidence, and the colour is that of its mirror reflection in daylight. They and ε are means over polarisations. The film is free-standing and has that mean ε, and the sunlight is AM1.5G. The sphere is far smaller than the wavelength, and a value for a range is a mean over photon energy. The dip is the lowest clear local minimum from 390 to 750 nm, and its place is only rough.", "The lowest plasmon is taken as the first energy at which ε₁ rises through zero with an ε₂ under 2, or under 5 if that zero is sharp. The strongest peak of energy loss can lie far higher."], "structure": {"cell": {"a": 4.255, "b": 4.244, "c": 10.541}, "sites": [["Ca", "2a", 0, 0, 0], ["Ca", "2b", 0.5, 0, 0.2834], ["Ir", "2a", 0, 0, 0.7011], ["Zn", "2b", 0.5, 0, 0.5833]], "relaxed_in": "r²SCAN", "starting_structure": "a calculated one from the Alexandria database"}, "values": {"unscreened_plasma_energy_of_free_electrons_eV": 3.7, "least_unscreened_plasma_energy_over_polarisations_eV": 2.8, "polarisation_of_plasmon_and_onset": "along a", "lowest_plasmon_eV": 6.51, "interband_onset_eV": null, "reflectance_percent": {"450 nm": 48, "550 nm": 52, "633 nm": 54, "650 nm": 55}, "permittivity_at_633_nm": {"ε1": -5.7, "ε2": 15}, "dip_in_reflectance": {"wavelength_nm": 420, "reflectance_percent": 44}, "interband_ε2": {"0.5 eV": 18, "0.75 eV": 17, "1 eV": 32, "1.25 eV": 24, "1.5 eV": 20, "2 eV": 14, "3 eV": 9.2, "5 eV": 3.9}, "plasmonic_quality_−ε1/ε2_at_633_nm": 0.38, "colour_CIELAB": {"L*": 77, "a*": -1, "b*": 4, "C*": 4}, "sunlight_absorbed_by_an_opaque_piece_percent": 46, "daylight_through_a_10_nm_film_percent": 33, "width_of_hyperbolic_range_eV": 0.0, "absorption_of_a_small_sphere_in_water_um2_per_um3": {"400 to 700 nm": 21, "700 to 1350 nm": 6.1}, "mean_interband_ε2_from_800_to_2500_nm": 23}, "ground_state": {"method": "r²SCAN", "program": "dft", "energy_above_hull_meV_per_atom": 46, "magnetic_order": "none"}, "notes_on_the_results": {"notes": ["The free electrons' plasma energy is 3.70 eV (4.7 along a, 3.4 along b and 2.8 along c). The plasmon is given for light polarised along a, where the crystal conducts best. That polarisation's ε₁ first rises through zero at 0.78 eV, but with an ε₂ of 30 that is too damped to count as a plasmon. The lowest zero that is sharp, or has little loss, is the plasmon at 6.51 eV. By axis, the lowest plasmons are: 6.51 eV (a zero at 0.78 eV is too damped) along a, none under 8 eV (a zero at 0.79 eV is too damped) along b and 7.42 eV (a zero at 0.51 eV is too damped) along c.", "Up to 8 eV, the mean ε₂ of the transitions between bands has a local peak of 31 at 1.0 eV. For light polarised along a, the ε₂ of the transitions between bands is already over 1 at 0.3 eV, the lowest energy that is looked at, so no onset is given. A clear window, in which it stays under 1 just above the plasmon, is looked for only where the plasmon lies under 5 eV.", "At 633 nm, by axis, ε is −19 + 20i along a, 0.18 + 13i along b and 1.7 + 11i along c. Depending on the polarisation, it reflects 74% along a, 46% along b and 41% along c, a contrast of 33 points.", "The absorption of a small sphere of it in water has no strong, clear peak between 0.5 and 5 eV, but rises to 125 μm² per μm³ by 5 eV. The sphere's plasmon needs ε₁ near −3.5 and a small ε₂.", "From 1.01 eV to 3.60 eV, ε₁ is negative for one polarisation and positive for another, and that is the widest of several such stretches. But to count as hyperbolic it has to be larger in size than ε₂ in both, and no such range is 0.05 eV wide. Within that stretch it comes nearest at 2.28 eV, where ε is −10 + 12i along a, −0.79 + 14i along b and 3.8 + 11i along c."]}, "run_times": {"this_property": ["r²SCAN single point with independent-particle optics (4 atoms, 560 k-points, 140-point k-mesh for the optics, 69 bands, k·p interpolation between the k-points): 35 s on 4 vCPUs (AMD EPYC)."]}}